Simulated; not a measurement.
{"formula": "Ca3La2Mg4", "space_group": "P-3m1", "property": "electric field gradients and quadrupole couplings", "method": {"name": "r²SCAN", "program": "dft", "known_error": "In our tests on 74 crystals, none a known magnet or with a U, 83 quadrupole couplings lay typically 10% from the measured ones, but small ones can be far off, and in four salts with nearly degenerate d orbitals Fe's Mössbauer splittings were mostly 1.6 to 3 times too large."}, "notes": ["The gradients are for atoms at rest. Vzz is the tensor's principal value of largest size. A coupling is the size of eQVzz/h, for the isotope's tabulated quadrupole moment Q (Stone, IAEA, INDC(NDS)-0833, 2021). A site's number counts its element's sites in the structure's order.", "The gradients are those of the magnetic state, whose order, uneven filling of the orbitals or slight distortion can give a site a gradient or an asymmetry that the structure's symmetry forbids. Where it makes a site's atoms differ, the largest is given. An NQR line leaves out the hyperfine field of that order, which would split it."], "caution": "Some of these results are doubtful; see the notes after them.", "values": {"sites": {"Ca1": {"Vzz_1e21_V_per_m2": 1.16, "asymmetry": 0.0, "isotope": "43Ca", "quadrupole_coupling_size_MHz": 1.15, "highest_NQR_line_MHz": 0.246}, "Ca2": {"Vzz_1e21_V_per_m2": -0.95, "asymmetry": 0.0, "isotope": "43Ca", "quadrupole_coupling_size_MHz": 0.942, "highest_NQR_line_MHz": 0.202}, "La": {"Vzz_1e21_V_per_m2": -0.16, "asymmetry": 0.0, "Vzz_axis": "along c (towards a neighbouring Mg)", "isotope": "139La", "quadrupole_coupling_size_MHz": 0.792, "highest_NQR_line_MHz": 0.17}, "Mg1": {"Vzz_1e21_V_per_m2": 0.24, "asymmetry": 0.0, "isotope": "25Mg", "quadrupole_coupling_size_MHz": 1.14, "highest_NQR_line_MHz": 0.343}, "Mg2": {"Vzz_1e21_V_per_m2": 0.23, "asymmetry": 0.0, "isotope": "25Mg", "quadrupole_coupling_size_MHz": 1.12, "highest_NQR_line_MHz": 0.337}}}, "structure": {"cell": {"a": 5.67, "c": 10.609}, "sites": [["Ca", "1a", 0, 0, 0], ["Ca", "2d", "1/3", "2/3", 0.4253], ["La", "2d", "1/3", "2/3", 0.7965], ["Mg", "2c", 0, 0, 0.3421], ["Mg", "2d", "1/3", "2/3", 0.1085]], "relaxed_in": "r²SCAN", "starting_structure": "a calculated one from the Alexandria database"}, "ground_state": {"method": "r²SCAN", "program": "dft", "energy_above_hull_meV_per_atom": 49, "magnetic_order": "ferromagnetic", "kind_of_order_is_decided_in_this_method": false}, "notes_on_the_results": {"notes": ["At Ca1, Ca2, Mg1 and Mg2, a coarser mesh of k-points may change the gradient by up to a quarter, or by 0.04 × 10²¹ V/m² where it is small.", "The remaining notes are on the crystal's structure and ground state.", "The magnetic order is undecided, since a rougher run with opposed spins, which are slight within the atomic spheres, ended near or below parallel spins and wasn't followed up. DFT often gives a metal weak moments that the real one lacks, so this one's may not be real."]}, "run_times": {"this_property": ["r²SCAN single point with electric field gradients, 2 runs (9 atoms, spin-polarised): 44 s (726 k-points) and 67 s (1,800 k-points) on 16 vCPUs (AMD EPYC)."]}}